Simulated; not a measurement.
{"formula": "Ag2InBS4", "space_group": "I-4", "property": "large polarons", "method": {"name": "r²SCAN, by Fröhlich's model and Feynman's solution of it, from the band masses, the Born charges and the vibrations at Γ", "program": "dft", "known_error": "In our tests on six simple semiconductors and halides, the electrons' coupling lay within 20% of the value that follows from measurements in five (listed by Devreese, arXiv:cond-mat/0004497) and was half of it in CuCl (whose measured phonon we took from memory), and holes, edges of d or f bands and compounds of Pb, Bi or Po weren't tested."}, "notes": ["Spin–orbit coupling is left out. Where an edge is made of the levels of In, other than s levels, it can change that carrier's mass severalfold, and the other values change with the mass.", "Masses are in electron masses, at the polar phonons' energy from each band edge, and α is the Fröhlich coupling. The model leaves out short-range forces, which can trap a carrier whatever its α.", "Here k is in the reciprocal vectors of the cell that is given.", "The remaining notes are on the crystal's structure and ground state.", "r²SCAN puts Cu's and Ag's filled d levels too high, so such a compound's gap is typically 0.6 to 1.1 eV too narrow, and can close."], "caution": "Some of these results are doubtful; see the notes after them.", "values": {"electron_frohlich_coupling": 0.428, "electron_polaron_binding_meV": 15, "electron_polaron_mass_m_e": 0.22, "hole_frohlich_coupling": 0.876, "hole_polaron_binding_meV": 30, "hole_polaron_mass_m_e": 0.96, "mean_longitudinal_polar_phonon_meV": 34}, "structure": {"cell": {"a": 5.657, "c": 10.108}, "sites": [["Ag", "2a", 0, 0, 0], ["Ag", "2c", 0, 0.5, 0.25], ["In", "2b", 0, 0, 0.5], ["B", "2d", 0, 0.5, 0.75], ["S", "8g", 0.1993, 0.2954, 0.6437]], "relaxed_in": "r²SCAN", "starting_structure": "a calculated one, made by putting other elements into a structure from the Materials Project or the Crystallography Open Database and relaxing it with the learned potential PET-OMat"}, "ground_state": {"method": "r²SCAN", "program": "dft", "energy_above_hull_meV_per_atom": 23, "magnetic_order": "none"}, "notes_on_the_results": {"notes": ["ε∞ is 6.83 and ε₀ is 9.92, and 1/ε∞ − 1/ε₀, as a mean over directions, is 0.0457. The longitudinal polar modes that screen most lie between 23 and 77 meV. One mean stands for them only roughly.", "Electrons, at Γ: the conductivity mass is 0.20, and α uses ⟨√m⟩² = 0.20. Summed over the polar modes, α is 0.43, and with a mean phonon of 34 meV the length √(ħ/2mω) is 23.6 Å. The polaron is bound by 14.5 meV, and its mass is 0.22.", "Holes, at a point near k = (0.55, 0.01, 0): the conductivity mass is 0.81, and α uses ⟨√m⟩² = 0.84. Summed over the polar modes, α is 0.88, and with a mean phonon of 34 meV the length √(ħ/2mω) is 11.6 Å. The polaron is bound by 29.9 meV, and its mass is 0.96.", "With so narrow a calculated gap, ε∞ and a light band's mass can be far off, and the polarons' values with them."]}, "run_times": {"this_property": ["r²SCAN DFPT Γ-point phonons, permittivity and Born charges with their ground state (8 atoms, 5×5×5 k-mesh, further k-points of its own for the field's response): 37 s on 16 vCPUs (AMD EPYC).", "r²SCAN single point with band energies (8 atoms, 4×4×4 k-mesh, bands at 49 k-points): 14 s on 4 vCPUs (AMD EPYC).", "r²SCAN single point with band energies (8 atoms, 4×4×4 k-mesh, bands at 197 k-points): 11 s on 16 vCPUs (AMD EPYC).", "Together these used 14 vCPU-minutes."]}}